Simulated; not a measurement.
{"formula": "C5H8N2O3", "space_group": "P2_1", "property": "refractive index and optical absorption", "method": {"name": "r²SCAN+rVV10 by independent particles, moved to HSE06's gap, without excitons, local fields, phonons or spin–orbit coupling", "program": "dft", "known_error": "In our tests on three crystals of molecules or rare-gas atoms the refractive index was 6 to 9% too high, partly because their relaxed cells are denser than the measured ones."}, "notes": ["Local fields, which are strong in a molecule or a molecular ion, would lower the index most along its bonds, and can halve the birefringence, though they hardly changed a carbonate's.", "The onsets rest on HSE06's gap, which is too narrow in such crystals, and leave out excitons, which lower a real edge and so take back much of that error, or reverse it. In our two tests, that gap lay 0.3 and 0.4 eV above the measured edge of absorption.", "The remaining notes are on the crystal's structure and ground state.", "In a crystal of molecules, the gap in r²SCAN+rVV10 was typically 35 to 45% narrower than by G₀W₀ in our tests."], "structure": {"cell": {"a": 4.855, "b": 6.424, "c": 9.375, "beta": 89.52}, "sites": [["C", "2a", -0.0126, 0, 0.2569], ["C", "2a", 0.1074, 0.8773, 0.752], ["C", "2a", 0.1346, 0.92, 0.123], ["C", "2a", 0.1529, 0.4152, 0.3282], ["C", "2a", 0.1999, 0.0394, 0.3712], ["H", "2a", -0.0196, 0.8863, 0.0417], ["H", "2a", 0.146, 0.3742, 0.7048], ["H", "2a", 0.1192, 0.5453, 0.4009], ["H", "2a", 0.2413, 0.7751, 0.1497], ["H", "2a", 0.3098, 0.4682, 0.2515], ["H", "2a", 0.3581, 0.6537, 0.8311], ["H", "2a", 0.3255, 0.0638, 0.9688], ["H", "2a", 0.4081, 0.2655, 0.476], ["O", "2a", 0.2425, 0.0291, 0.7957], ["O", "2a", 0.3161, 0.8884, 0.4264], ["O", "2a", 0.3237, 0.0736, 0.0736], ["N", "2a", 0.1816, 0.6807, 0.7745], ["N", "2a", 0.2525, 0.236, 0.4059]], "relaxed_in": "r²SCAN+rVV10", "starting_structure": "a measured one from the Crystallography Open Database"}, "values": {"refractive_index_at_long_wavelengths": 1.64, "electronic_permittivity": 2.7, "refractive_index_at_589_nm": 1.66, "refractive_index_at_589_nm_by_polarisation": {"at 42° from c": 1.53, "at 42° from a": 1.65, "along b": 1.8}, "birefringence_at_long_wavelengths": 0.255, "birefringence_at_589_nm": 0.276, "abbe_number": 50, "onset_of_direct_absorption_at_1_per_μm_eV": 6.14, "onset_above_band_gap_eV": 0.14, "onset_of_direct_absorption_at_10_per_μm_eV": 6.26, "direct_absorption_at_589_nm_per_μm": 0, "efficiency_of_an_ideal_solar_cell_0.5_μm_thick_by_direct_absorption_percent": 0.0}, "ground_state": {"method": "r²SCAN+rVV10", "program": "dft", "energy_above_hull_meV_per_atom": 165, "magnetic_order": "none"}, "notes_on_the_results": {"notes": ["Every transition is moved up by 1.17 eV, which makes the least direct gap 6.00 eV, as in HSE06. That is also its band gap.", "The transition across r²SCAN+rVV10's least direct gap, at Γ, is forbidden or nearly so: its Kane energy 2|p|²/m is under 0.01 eV. The first transition at that point whose mean Kane energy is 1 eV or more lies 0.60 eV higher.", "Some polarisation reaches 1 per μm at 6.13 eV, and at 6.39 eV all of them do, a spread of 0.26 eV. The first polarisation lies along b and the last at 44° from c, 90° apart.", "Up to 13 eV, the mean ε₂, smoothed by 0.1 eV, has peaks of 2.6 at 7.2 eV, 1.1 at 9.4 eV and 1.7 at 10.3 eV.", "The remaining notes are on the crystal's structure and ground state.", "Its volume ends 6% smaller than in the measured structure from which it began. The calculation leaves out thermal and zero-point expansion.", "Another structure of this formula, a measured one (COD 2008677) in space group P2_1/c, made of separate C₅H₆O₂N₂ and H₂O groups, lies 29 meV per atom below the crystal."]}, "run_times": {"this_property": ["HSE06 single point with band energies (36 atoms, 16 k-points, bands at 5 k-points): 20 s on 16 vCPUs (AMD EPYC).", "r²SCAN+rVV10 single point with independent-particle optics (36 atoms, 72 k-points, 36-point k-mesh for the optics, 134 bands, k·p interpolation between the k-points): 26 s on 16 vCPUs (AMD EPYC).", "r²SCAN+rVV10 single point with independent-particle optics (36 atoms, 72 k-points, 1 k-point for the optics, 55 empty bands): 18 s on 16 vCPUs (AMD EPYC).", "Together these used 17 vCPU-minutes."]}}